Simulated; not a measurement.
{"formula": "Nb6InSn", "space_group": "Pm-3", "property": "magnetic ground state among collinear orders", "method": {"name": "r²SCAN", "program": "dft", "known_error": "On metals with no moment on V to Ni or in an f shell in our tests, it told rightly whether a magnet has a net moment or is an antiferromagnet in 4 of 7, gave moments to 7 of 18 that have no magnetic order, and made weak magnets' moments several times too large. Its competing phases and elements may have used one too. Put on one zero, their energies agreed within 0.13 meV per atom in nine of ten, but about one magnetic run in fifty ended in another state."}, "notes": ["The moments are spins alone, and a site's is that within a sphere whose radius is about 0.4 of its atom's shortest bond.", "The values with spin–orbit coupling rest on a further run, with no atom moved and the spins started along c. All the others leave it out.", "The polarisation is averaged over about 0.1 eV."], "caution": "Some of these results are doubtful; see the notes after them.", "structure": {"cell": {"a": 5.307}, "sites": [["Nb", "6f", 0.2518, 0, 0.5], ["In", "1a", 0, 0, 0], ["Sn", "1b", 0.5, 0.5, 0.5]], "relaxed_in": "r²SCAN", "starting_structure": "a calculated one, made by putting other elements into a structure from the Materials Project or the Crystallography Open Database and relaxing it with the learned potential PET-OMat"}, "values": {"magnetic_order": "ferromagnetic", "kind_of_order_is_decided_in_this_method": false, "net_moment_μB_per_formula_unit": 1.12, "magnetisation_T": 0.087, "site_moments_μB": {"Nb": 0.1}, "spin_polarisation_at_fermi_level_percent": 6, "with_spin_orbit": {"net_spin_moment_μB_per_formula_unit": 0.01}, "without_it_on_the_same_k_points": {"net_spin_moment_μB_per_formula_unit": 0.4}, "list_of_orders": [{"order": "parallel spins", "energy_meV_per_magnetic_atom": 0}, {"order": "no moments", "energy_meV_per_magnetic_atom": 1.1}]}, "ground_state": {"method": "r²SCAN", "program": "dft", "energy_above_hull_meV_per_atom": 20}, "notes_on_the_results": {"notes": ["By their coarse meshes of k-points, the list's energies can be several meV off.", "Learned potentials relaxed some other structures of this formula and put them higher, and DFT didn't calculate them, so one may still be lower.", "The magnetic order is undecided, since the lowest states are too close to rank with confidence. One of them has no moments, and the values are for another. DFT often gives a metal weak moments that the real one lacks, so this one's may not be real.", "This is the lowest state found from seven collinear starts. The list's distances and energies, per Nb, are from rougher runs with fewer k-points, on the structure relaxed from parallel spins. With the full k-points, and relaxed only where that promised a gain, the best other state lies 1.4 meV per Nb higher.", "Its states at the Fermi level have no value with spin–orbit coupling, since the ground state and the further runs with it and without it don't all have the same net moment, which may or may not be the coupling's doing.", "The moments vanish in a run with spin–orbit coupling, so the magnetic order that is given may exist only without it."]}}